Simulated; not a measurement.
{"formula": "Rb2UNpSe6", "space_group": "Fm-3m", "property": "band gap", "method": {"name": "HSE06, without phonons or spin–orbit coupling", "program": "dft", "known_error": "We have no test on such magnets, and in our tests on four magnetic dioxides of actinides HSE06 missed the measured gap by 0.3 eV on average."}, "notes": ["HSE06 with spin–orbit coupling isn't set up here for magnets.", "Spin–orbit coupling, which is left out, splits a partly filled f shell, and may change this gap markedly.", "The remaining notes are on the crystal's structure and ground state.", "A partly filled 5f shell has several states in r²SCAN, and a calculation can end in one that is up to 0.1 eV per atom above the lowest, with another gap and another ranking of the magnetic orders.", "The ground state's moments on uranium and neptunium are the spins alone, without the orbital moments that spin–orbit coupling brings. The real moments on uranium and neptunium, and their order, may be quite different, or they may vanish.", "r²SCAN puts the filled 5f levels of uranium and neptunium too high and the empty ones too low, so the real gap may be much wider than r²SCAN's.", "r²SCAN+rVV10 can choose the wrong magnetic order, or give one to a crystal that really has none."], "caution": "The crystal's structure or ground state is in some doubt; see the notes after the results.", "values": {"band_gap_eV": 0.7, "gap_type": "direct", "valence_top_at": "Γ", "conduction_bottom_at": "Γ", "least_direct_gap_eV": 0.7, "band_gap_with_spin_orbit_eV": null}, "structure": {"cell": {"a": 10.848}, "sites": [["Rb", "8c", 0.25, 0.25, 0.25], ["U", "4a", 0, 0, 0], ["Np", "4b", 0.5, 0.5, 0.5], ["Se", "24e", 0.2455, 0, 0]], "relaxed_in": "r²SCAN+rVV10", "starting_structure": "a calculated one from the Alexandria database"}, "ground_state": {"method": "r²SCAN+rVV10", "program": "dft", "energy_above_hull_meV_per_atom": 79, "band_gap_eV": 0.19, "band_gap_with_spin_orbit_eV": 0.0, "magnetic_order": "ferromagnetic", "kind_of_order_is_decided_in_this_method": false}, "notes_on_the_results": {"notes": ["Both edges belong to the majority spin.", "The remaining notes are on the crystal's structure and ground state.", "The magnetic order is undecided, since the orders that were compared may have ended in different structures or states."]}, "run_times": {"this_property": ["HSE06 single point with band energies, 3 runs (10 atoms, 3×3×3 k-mesh, spin-polarised): from 89 s to 2.5 min (both of those: bands at 5 k-points) on 16 vCPUs, summing to 6.2 min.", "PBEsol+U single point, 5 runs (10 atoms, 2×2×2 k-mesh, spin-polarised): 15 to 71 s each on 4 vCPUs (Intel Xeon), summing to 2.7 min.", "PBEsol+U search for the lowest filling of the orbitals (10 atoms, 2×2×2 k-mesh, spin-polarised, light settings): 5.4 min on 4 vCPUs (Intel Xeon).", "Together these used 2.2 vCPU-hours."]}}